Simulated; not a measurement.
{"formula": "Nb2CrB2", "space_group": "P4/mbm", "property": "phonon-limited electrical resistivity", "method": {"name": "An attempt at harmonic phonons and their coupling to each spin's electrons by linear response in PBEsol, without spin–orbit coupling", "program": "dft", "known_error": "It leaves out magnons and disorder of the spins, and in our tests it gave 0.24 to 0.79 times the measured resistivities of seven magnets that are ordered at 300 K, and Fe's current a polarisation of 21%, against 77% measured in a film (arXiv:2412.20531)."}, "notes": ["It's in PBEsol since we don't run r²SCAN's linear response on magnets.", "The remaining notes are on the crystal's structure and ground state.", "r²SCAN puts the magnetic metals Cr, Fe and Co too low in energy beside many of their compounds, so one that has been made can seem unstable, most of all where that element is among its competing phases."], "caution": "The crystal's structure or ground state is in some doubt; see the notes after the results.", "values": {"resistivity_300K_microohm_cm": null}, "structure": {"cell": {"a": 5.936, "c": 3.24}, "sites": [["Nb", "4g", 0.181, 0.681, 0], ["Cr", "2b", 0, 0, 0.5], ["B", "4h", 0.39, 0.89, 0.5]], "relaxed_in": "r²SCAN", "starting_structure": "a calculated one from the Materials Project"}, "ground_state": {"method": "r²SCAN", "program": "dft", "energy_above_hull_meV_per_atom": 23, "magnetic_order": "ferromagnetic", "kind_of_order_is_decided_in_this_method": false}, "notes_on_the_results": {"notes": ["No value is given. PBEsol loses its moments, so the response would be of another state than the ground state's. Either state may be the real one.", "The remaining notes are on the crystal's structure and ground state.", "The magnetic order is undecided, since the lowest states are too close to rank with confidence. DFT often gives a metal weak moments that the real one lacks, so this one's may not be real."]}, "run_times": {"this_property": ["PBEsol single point, 3 runs (10 atoms): from 5 s (72 k-points, spin-polarised) to 18 s (784 k-points, spin-polarised) on 4 vCPUs (AMD EPYC), summing to 30 s.", "PBEsol relaxation (10 atoms, 350 k-points, 6 steps): 9 s on 4 vCPUs (AMD EPYC).", "Together these used 2.6 vCPU-minutes."]}}